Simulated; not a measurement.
{"step": "SiH2F* → SiHF* + H*", "face": "Ir(100)", "about": "Part of a network of reactions for the thermal atomic layer deposition of Ir on itself. The slab was cut from the crystal at rev-vdW-DF2's lattice (a = 3.859 Å), and is 7.7 Å thick, with its lowest 60% of atoms held. In rev-vdW-DF2 its surface energy is 22% above that of the lowest face that was tried, (111). In rev-vdW-DF2's tests of this slab with Cl, CO and an adatom, a finer k-mesh than the energies' moved an energy of adsorption by up to 0.009 eV (0.5%), a wider cell (where the site was the same) by 0.02 eV (0.9%), and more held layers by 0.06 eV (3.3%), where the percentages are of those energies' mean size. This face is as it was cut. A real clean Ir(100) takes on a denser, nearly hexagonal top layer, which many adsorbates undo, and which wasn't calculated.", "method": "Plane-wave PAW DFT in our DFT code. rev-vdW-DF2 made the structures and vibrations, from starts that learned potentials proposed, and r²SCAN+rVV10, optB88-vdW and RPBE are single points on those structures. optB88-vdW is close kin to rev-vdW-DF2, so their agreement shows little, and RPBE has no dispersion, so it binds large fragments too weakly. A star marks what is adsorbed. Each fragment is alone in its cell on a clean face, where a film that grows is crowded and rough. Energies are electronic, with no zero-point energy unless they say so. The slab is Ir80, with its lowest 48 atoms held, in a cell of 1.19 nm² by 25 Å, with a dipole correction. Its k-mesh is 2×2 shifted for structures and 3×3 shifted for energies, which are extrapolated from a Gaussian smearing of 0.2 eV. Each energy had a search for lower electronic states. rev-vdW-DF2's also tested for a magnet, and the other methods have spin only where it found one. Wavenumbers are with the slab held still, so by the reduced mass the stretch of a bond to one of its atoms is too low, by up to about half where that atom is much the lighter. Reactants and products are each at their lowest found, and apart, from runs that aren't among those timed here. Atoms count as bonded within 1.22 times the sum of their covalent radii plus 0.1 Å, and hollows of different stacking aren't told apart.", "search": "The learned potential PET-MAD began 18 scans and 40 guesses with the bonds half made, and refined the lowest. Another learned potential climbed from 32 copies of the lowest tops. DFT tried 2 of the lowest paths, and a lower one may exist. Moves between sites and conformers are taken to be faster than the step. One calculator jumped between all these structures, which is the likely cause of any warning on its trajectory's energy.", "known_errors": ["Against 15 barriers of small molecules on Ru, Rh, Ir and NiAl, derived from measurements (three are those of functionals that match molecular beams, one of them RPBE), the mean absolute error was 0.41 eV (46% of the mean size) in rev-vdW-DF2, 0.50 (55%) in r²SCAN+rVV10, 0.35 (39%) in optB88-vdW and 0.16 (18%) in RPBE. On average rev-vdW-DF2 put the 7 from the gas 0.56 eV (77%) too low, the 5 splittings on the surface 0.29 eV (31%) too low and the 3 recombinations 0.28 eV (22%) too high. In rev-vdW-DF2, 29 differences between them of over 0.2 eV (0.87 on average) were 58% off, and 86% had the right sign. So rev-vdW-DF2 missed our pass mark (0.2 eV and 25%, with differences under 50% off and 85% right in sign). RPBE met it. Trends between faces are barely tested. No measured case had a halogen, a precursor or a large ligand, or was on Mo or a silicide.", "A random 162 steps were searched again on PET-MAD alone, about three times as hard and from another seed. In rev-vdW-DF2 its top was over 0.1 eV lower (about 14% of a typical barrier) in 24, and that much higher in 11. Only 10 of the lower ones were converged saddles that lead to the products, and those were at most 0.5 eV lower.", "As a test of the program alone, VASP made r²SCAN+rVV10 single points on the same structures for 1099 steps of smaller fragments without spin. Its barriers differed from our DFT code's by a mean 0.004 eV (0.6% of their mean size), and by at most 0.03."], "outcome": "On the lowest proposed path DFT found no saddle, and its start relaxed straight to the products. The top is no stationary point: DFT relaxed it with its reacting coordinates held where PET-MAD's path was highest, and with springs on any other bond within the adsorbate that was about to part. Its distances from the slab were held too, as a first relaxation slid away from that point or was otherwise unsound.", "rates": {"about": "By transition-state theory, at kT/h over the highest in free energy of the top and the two sides, with no tunnelling, diffusion or count of equivalent paths. Where two fragments meet, a constant is per site, and is to be multiplied by both coverages. The adsorbate's atoms vibrate harmonically on a rigid slab, with imaginary modes and those under 50 cm⁻¹ raised to that, which understates the entropy of what is loosely bound.", "°C": [200, 300, 400], "backward": {"rev-vdW-DF2_zero_point_change_to_the_top_eV": 0.04, "rev-vdW-DF2_prefactor_over_the_top_at_300_°C_per_s": "9.3e+12", "log10_rate_constant_per_s": {"rev-vdW-DF2": [-2.1, 0.5, 2.4], "r²SCAN+rVV10": [-4.2, -1.2, 0.9], "optB88-vdW": [-0.6, 1.8, 3.5], "RPBE": [-0.6, 1.8, 3.4], "range": [3.6, 3.0, 2.6], "range_without_RPBE": [3.6, 3.0, 2.6]}}}, "in_rev-vdW-DF2": {"apart": {"SiHF*": "Si to 2 Ir", "H*": "H to 2 Ir"}, "along_the_path": {"top": {"eV_against_the_top_on_the_structures_mesh": 0.0, "parting_Si2–H4_Å": 1.49, "bonded": "Si to 1 Ir"}, "after": {"eV_against_the_top_on_the_structures_mesh": -1.39, "parting_Si2–H4_Å": 2.91, "bonded": "Si to 2 Ir; H to 2 Ir"}}, "at_the_top": {"bonds_to_the_slab_Å": {"Si2–Ir(s)": [2.35]}, "own_bonds_Å": {"F1–Si2": 1.62, "Si2–H3": 1.5, "Si2–H4": 1.49}, "bader_charge_e": 0.46, "bader_charges_e": {"F1": -0.86, "Si2": 2.61, "H3": -0.64, "H4": -0.65}, "work_function_eV": {"clean": 5.81, "with_it": 5.96}, "d_band_centre_of_the_bonded_atoms_when_clean_eV": -2.02, "largest_move_of_a_slab_atom_Å": 0.04, "wavenumbers_cm-1": "43i 13i 20 158 325 427 677 796 801 898 2112 2164", "structure_Å": "F1 0.00 0.00 3.02; Si2 -1.05 1.06 2.38; H3 -0.68 2.40 2.94; H4 -2.39 0.67 2.91; Ir(s) -0.99 1.05 0.04"}}, "notes": ["SiH2F* has no energy, as it relaxed to SiF* + 2 H*."], "run_times": ["a search for a fragment's poses with the learned potential PET-MAD (84 atoms): 291 s on 16 vCPUs (AMD EPYC).", "a search for a step's saddles with the learned potential PET-MAD (84 atoms): 1,393 s on 16 vCPUs (AMD EPYC).", "rev-vdW-DF2 search for a saddle and its ends in our DFT code, with the learned potential PET-MAD choosing the steps (84 atoms): 1,426 s on 16 vCPUs (Intel Xeon).", "rev-vdW-DF2 relaxation of a slab in our DFT code (80 atoms): 58 s on 16 vCPUs (Intel Xeon).", "rev-vdW-DF2 single point on a slab in our DFT code, with a search for lower electronic states, 3 runs (80 to 84 atoms): 29 to 1,331 s each on 16 vCPUs (AMD EPYC, Intel Xeon).", "r²SCAN+rVV10 single point on a slab in our DFT code, with a search for lower electronic states, 2 runs (80 to 84 atoms): 193 to 703 s each on 16 vCPUs (AMD EPYC, Intel Xeon).", "optB88-vdW single point on a slab in our DFT code, with a search for lower electronic states, 2 runs (80 to 84 atoms): 49 to 99 s each on 16 vCPUs (AMD EPYC).", "RPBE single point on a slab in our DFT code, with a search for lower electronic states, 2 runs (80 to 84 atoms): 56 to 75 s each on 16 vCPUs (AMD EPYC).", "searches for saddles and their ends with a learned potential, and not DFT (84 atoms): 19 s on one shared H100.", "rev-vdW-DF2 relaxation of a held top in our DFT code, with the learned potential PET-MAD choosing the steps (84 atoms): 104 s on 16 vCPUs (Intel Xeon).", "rev-vdW-DF2 force constants of an adsorbate by finite differences in our DFT code (84 atoms): 1,446 s on 16 vCPUs (Intel Xeon)."]}